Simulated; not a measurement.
{"material": "amorphous Ti₀.₇Hf₀.₃O₂ on InGaAs₂", "family": "amorphous insulators on silicon, germanium and other cubic channels", "design": {"channel": "InGaAs2", "host": "Ti", "guest": "Hf", "share": 0.3, "nitrogen": 0}, "what": "one periodic stack of amorphous Ti₀.₇Hf₀.₃O₂ and InGaAs₂(001), with two interfaces", "formula": "Ga24Hf14In24Ti33As40O106", "method": "A stack is periodic, with two abrupt interfaces on InGaAs₂(001), and has no native oxide, interlayer, hydrogen or fixed charge. Both of the channel's faces end in Ga and In. The insulator has just enough extra anions to take the electrons of the faces' cut bonds. The channel is an unstrained, ordered cell of eight atoms, and not a random alloy. The insulator was melted and quenched between the faces by the learned potential PET-MAD, with every mass set to 25 u, under restraints that keep the channel whole, its back bonds free of anions, the anions apart and the film unpolarised. Then r²SCAN relaxed it for up to about eight steps at one k-point, with the channel's inner planes held, and lined up the two sides by the potentials at their atoms. The insulator's edges are medians over 6 cells of the glass alone, which PET-MAD quenched and r²SCAN relaxed. They are from PBE0 with 1/ε∞ of exact exchange, in one snapshot of PET-MAD's zero-point and 300 K vibrations. The channel's edges are HSE06's at r²SCAN's lattice, with the valence edge raised as spin–orbit coupling raises r²SCAN's. The code is our DFT code, but for the channel's lattice and spin–orbit shift and the glass's ε∞, which are VASP's.", "check_against_measurements": {"summary": "This method failed its check, against internal photoemission from one group on 12 channels and photoemission from seven groups on silicon. Between channels, a change in the insulator's conduction edge over the channel's valence edge was 0.68 eV off (root mean square), where 0.5 was allowed and predicting no change gives 0.70. A change of insulator was 0.69 eV off for electrons, against 0.64, and 0.87 for holes, against 0.92. Without silica, both were about twice as far off as predicting no change. Against internal photoemission, the conduction edges of insulators other than silica lay 0.5 eV too low on silicon, on average, and 0.5 eV too high on germanium. Barriers for holes were 0.7 eV too high on average, and Al₂O₃'s and HfO₂'s on silicon 0.9 to 2.3 eV too high. Nine of the alloy channels weren't compared, SiGe among them. The channel's gap, which the barrier for electrons subtracts, is unchecked, as are the density, the permittivity and the bonds.", "properties": {}}, "caveats": ["The potential feels no long-range field, and it sets where the ions near the interface end up, and so the interface's dipole. Melting eight pairs again in r²SCAN moved their mean barriers by up to 0.7 eV, and the standard errors leave that out.", "A stack has a gap if r²SCAN gives it over 0.3 eV at its one k-point. The others are averaged in, and the mean is unsound if they are the majority.", "By our own rule, a cell is partly crystallised if its cations' strongest Bragg peak is over half a perfect crystal's. Glassy ones have 0.15 to 0.4 of it, and some lie between.", "The hybrid's gaps of these glasses can miss those of real films by about 2 eV either way. Silica's is 9.9 eV against a measured 8.9 (Afanas'ev and Stesmans, 2000)."], "this_stack": {"electron_barrier_ev": 1.549, "hole_barrier_ev": 2.848, "r2scan_gap_at_one_k_point_ev": 1.272}, "mean_of_all_stacks": {"electron_barrier_ev": 1.657, "hole_barrier_ev": 2.739, "percent_with_a_gap": 100.0}, "partly_crystallised": false, "strongest_bragg_peak_of_the_cations": 0.178, "mean_atom_of_the_channel_faces": {"bonds_to_insulator_anions": 2.375, "bonds_to_insulator_cations": 0.312, "bonds_along_the_face": 0.0, "share_with_under_four_bonds": 0.0}, "largest_force_left_ev_angstrom": 0.086, "quench_ps": 13.8, "structure_from_learned_potential": {"lattice_angstrom": [[11.782, 0.0, 0.0], [0.0, 11.782, 0.0], [0.0, 0.0, 31.807]], "sites_fractional": [["Ga", 0.0174, 0.0228, 0.4593], ["In", 0.2482, 0.2549, 0.4542], ["Ga", 0.9864, 0.4887, 0.4641], ["In", 0.2403, 0.7677, 0.4821], ["Ga", 0.5206, 0.0416, 0.4574], ["In", 0.7549, 0.2598, 0.4603], ["Ga", 0.516, 0.5261, 0.4663], ["In", 0.7379, 0.7468, 0.4626], ["As", 0.1115, 0.3864, 0.4147], ["As", 0.3909, 0.1385, 0.4107], ["As", 0.121, 0.8734, 0.421], ["As", 0.3779, 0.6433, 0.4259], ["As", 0.6151, 0.3863, 0.4172], ["As", 0.8854, 0.1308, 0.4155], ["As", 0.6057, 0.879, 0.4186], ["As", 0.887, 0.6305, 0.4186], ["Ga", 0.0021, 0.2525, 0.3696], ["In", 0.25, 0.9987, 0.3712], ["Ga", 0.0029, 0.7525, 0.372], ["In", 0.2585, 0.5118, 0.373], ["Ga", 0.5091, 0.262, 0.3683], ["In", 0.749, 0.9985, 0.3718], ["Ga", 0.4935, 0.7519, 0.3726], ["In", 0.7542, 0.5047, 0.3711], ["As", 0.1151, 0.125, 0.3241], ["As", 0.385, 0.375, 0.3241], ["As", 0.1151, 0.625, 0.3241], ["As", 0.385, 0.875, 0.3241], ["As", 0.6151, 0.125, 0.3241], ["As", 0.885, 0.375, 0.3241], ["As", 0.6151, 0.625, 0.3241], ["As", 0.885, 0.875, 0.3241], ["Ga", 0.0, 0.0, 0.2778], ["In", 0.25, 0.25, 0.2778], ["Ga", 0.0, 0.5, 0.2778], ["In", 0.25, 0.75, 0.2778], ["Ga", 0.5, 0.0, 0.2778], ["In", 0.75, 0.25, 0.2778], ["Ga", 0.5, 0.5, 0.2778], ["In", 0.75, 0.75, 0.2778], ["As", 0.1151, 0.375, 0.2315], ["As", 0.385, 0.125, 0.2315], ["As", 0.1151, 0.875, 0.2315], ["As", 0.385, 0.625, 0.2315], ["As", 0.6151, 0.375, 0.2315], ["As", 0.885, 0.125, 0.2315], ["As", 0.6151, 0.875, 0.2315], ["As", 0.885, 0.625, 0.2315], ["Ga", 0.0, 0.25, 0.1852], ["In", 0.25, 0.0, 0.1852], ["Ga", 0.0, 0.75, 0.1852], ["In", 0.25, 0.5, 0.1852], ["Ga", 0.5, 0.25, 0.1852], ["In", 0.75, 0.0, 0.1852], ["Ga", 0.5, 0.75, 0.1852], ["In", 0.75, 0.5, 0.1852], ["As", 0.1151, 0.125, 0.1389], ["As", 0.385, 0.375, 0.1389], ["As", 0.1151, 0.625, 0.1389], ["As", 0.385, 0.875, 0.1389], ["As", 0.6151, 0.125, 0.1389], ["As", 0.885, 0.375, 0.1389], ["As", 0.6151, 0.625, 0.1389], ["As", 0.885, 0.875, 0.1389], ["Ga", 0.9946, 0.9996, 0.0916], ["In", 0.2525, 0.2464, 0.0956], ["Ga", 0.0011, 0.5004, 0.0938], ["In", 0.2511, 0.7453, 0.0915], ["Ga", 0.5067, 0.9988, 0.0907], ["In", 0.7476, 0.2473, 0.0885], ["Ga", 0.4994, 0.5037, 0.092], ["In", 0.7515, 0.7492, 0.0895], ["As", 0.1146, 0.3662, 0.0512], ["As", 0.3906, 0.1337, 0.048], ["As", 0.1165, 0.8774, 0.0478], ["As", 0.3759, 0.612, 0.0423], ["As", 0.6141, 0.3884, 0.0442], ["As", 0.8696, 0.1011, 0.0402], ["As", 0.6206, 0.8774, 0.039], ["As", 0.8923, 0.6204, 0.0462], ["Ga", 0.9758, 0.2562, 0.0096], ["In", 0.258, 0.0057, 0.0058], ["Ga", 0.0019, 0.7571, 0.002], ["In", 0.252, 0.458, 0.9967], ["Ga", 0.4875, 0.2714, 0.001], ["In", 0.7653, 0.9576, 0.9753], ["Ga", 0.4731, 0.764, 0.0027], ["In", 0.7621, 0.4983, 0.9961], ["O", 0.526, 0.0132, 0.5776], ["O", 0.6275, 0.1355, 0.8516], ["O", 0.4575, 0.6984, 0.8613], ["O", 0.038, 0.4663, 0.8858], ["O", 0.1364, 0.7982, 0.6482], ["Ti", 0.5324, 0.223, 0.821], ["Ti", 0.3376, 0.2146, 0.7486], ["O", 0.988, 0.5739, 0.8014], ["O", 0.7628, 0.531, 0.8101], ["Hf", 0.7406, 0.0723, 0.6292], ["O", 0.2543, 0.2582, 0.5209], ["O", 0.8618, 0.1793, 0.8157], ["O", 0.5027, 0.4442, 0.6308], ["Ti", 0.8485, 0.6542, 0.8307], ["O", 0.87, 0.3528, 0.985], ["O", 0.7305, 0.275, 0.525], ["Ti", 0.2115, 0.2373, 0.8349], ["O", 0.1008, 0.5603, 0.6906], ["Ti", 0.3005, 0.7308, 0.8628], ["O", 0.3052, 0.4589, 0.6831], ["O", 0.9061, 0.3597, 0.5826], ["O", 0.6273, 0.8472, 0.8316], ["O", 0.0005, 0.7276, 0.7237], ["O", 0.0395, 0.2407, 0.9553], ["O", 0.5063, 0.4974, 0.9051], ["O", 0.8351, 0.9868, 0.7535], ["O", 0.2467, 0.0488, 0.7385], ["Ti", 0.5958, 0.1536, 0.7063], ["Ti", 0.7628, 0.076, 0.7936], ["Ti", 0.9652, 0.2834, 0.7728], ["Ti", 0.9441, 0.8551, 0.7577], ["O", 0.8724, 0.3961, 0.4849], ["Hf", 0.7273, 0.5786, 0.6815], ["O", 0.2376, 0.031, 0.5499], ["O", 0.4359, 0.9463, 0.7809], ["Ti", 0.3854, 0.9652, 0.7297], ["Hf", 0.5826, 0.6455, 0.9079], ["O", 0.5986, 0.3519, 0.8094], ["O", 0.5338, 0.956, 0.8966], ["O", 0.9175, 0.8127, 0.5757], ["O", 0.8851, 0.6756, 0.65], ["O", 0.5258, 0.7263, 0.7536], ["O", 0.4838, 0.7833, 0.6425], ["O", 0.1308, 0.1291, 0.4724], ["O", 0.0795, 0.6031, 0.6079], ["Hf", 0.483, 0.7978, 0.8058], ["O", 0.6399, 0.6089, 0.4905], ["O", 0.8461, 0.5544, 0.7264], ["O", 0.5688, 0.0882, 0.6519], ["Ti", 0.986, 0.5691, 0.7429], ["O", 0.2699, 0.5236, 0.9335], ["O", 0.0232, 0.4073, 0.7387], ["O", 0.7728, 0.0349, 0.5649], ["O", 0.8647, 0.2829, 0.8972], ["O", 0.2942, 0.855, 0.8972], ["O", 0.1159, 0.7558, 0.526], ["O", 0.9985, 0.0217, 0.5193], ["O", 0.7288, 0.0661, 0.9186], ["O", 0.7286, 0.6541, 0.8748], ["Ti", 0.555, 0.7684, 0.6999], ["O", 0.5852, 0.2082, 0.9642], ["O", 0.6649, 0.9114, 0.6264], ["O", 0.362, 0.2032, 0.8066], ["O", 0.6238, 0.1424, 0.7695], ["Ti", 0.1847, 0.4309, 0.7241], ["Ti", 0.6394, 0.368, 0.615], ["O", 0.1035, 0.3616, 0.6405], ["O", 0.0758, 0.3264, 0.8163], ["Hf", 0.6087, 0.1506, 0.5425], ["O", 0.8351, 0.8761, 0.4907], ["Ti", 0.9441, 0.3892, 0.9322], ["Ti", 0.3691, 0.3534, 0.5418], ["O", 0.0537, 0.5376, 0.5114], ["O", 0.7037, 0.7538, 0.6903], ["Ti", 0.8402, 0.1408, 0.8785], ["Ti", 0.8756, 0.9333, 0.5391], ["Hf", 0.7796, 0.7869, 0.6178], ["O", 0.4911, 0.2679, 0.5573], ["O", 0.0191, 0.9599, 0.7136], ["O", 0.9376, 0.6953, 0.8744], ["O", 0.3651, 0.8448, 0.5192], ["O", 0.7469, 0.1158, 0.6947], ["Ti", 0.6796, 0.927, 0.8757], ["Ti", 0.0373, 0.6896, 0.664], ["Ti", 0.709, 0.4276, 0.7769], ["Ti", 0.1146, 0.5667, 0.9238], ["O", 0.8235, 0.332, 0.762], ["O", 0.5788, 0.2926, 0.685], ["Hf", 0.2059, 0.4964, 0.6292], ["Ti", 0.1381, 0.129, 0.5324], ["O", 0.2982, 0.4382, 0.5828], ["Ti", 0.2935, 0.8064, 0.6464], ["Hf", 0.8429, 0.6953, 0.9261], ["O", 0.0766, 0.4602, 0.9624], ["Hf", 0.4822, 0.6194, 0.6186], ["O", 0.1858, 0.6224, 0.8672], ["O", 0.9679, 0.0751, 0.8946], ["O", 0.9146, 0.1624, 0.6476], ["O", 0.2045, 0.279, 0.7342], ["O", 0.054, 0.9125, 0.7889], ["Ti", 0.381, 0.9689, 0.5486], ["O", 0.4517, 0.0635, 0.5092], ["Ti", 0.9956, 0.2719, 0.6166], ["O", 0.4351, 0.1208, 0.7173], ["Ti", 0.9034, 0.0511, 0.6949], ["O", 0.3738, 0.3418, 0.9672], ["Ti", 0.8172, 0.4104, 0.541], ["O", 0.4198, 0.4375, 0.4988], ["O", 0.4643, 0.2571, 0.8796], ["O", 0.5357, 0.6047, 0.6825], ["O", 0.496, 0.7613, 0.9438], ["Ti", 0.0952, 0.1274, 0.9229], ["O", 0.1502, 0.026, 0.9564], ["O", 0.5228, 0.9259, 0.6993], ["O", 0.0701, 0.1924, 0.5775], ["O", 0.643, 0.119, 0.4798], ["O", 0.8394, 0.5774, 0.5444], ["O", 0.6871, 0.6285, 0.958], ["O", 0.6816, 0.2194, 0.6018], ["O", 0.3202, 0.8409, 0.7005], ["O", 0.2029, 0.5084, 0.771], ["Ti", 0.6713, 0.6259, 0.5514], ["Hf", 0.5421, 0.1296, 0.9138], ["Ti", 0.104, 0.0424, 0.76], ["O", 0.2674, 0.3938, 0.8532], ["O", 0.7111, 0.7716, 0.557], ["O", 0.7377, 0.4321, 0.6499], ["O", 0.0449, 0.6863, 0.9514], ["O", 0.1399, 0.1222, 0.8075], ["O", 0.8645, 0.5219, 0.9358], ["Hf", 0.0094, 0.6532, 0.5524], ["O", 0.4006, 0.0593, 0.9409], ["O", 0.8545, 0.767, 0.7924], ["O", 0.3119, 0.6499, 0.629], ["Hf", 0.3774, 0.3977, 0.9053], ["O", 0.674, 0.4517, 0.5676], ["O", 0.3604, 0.8705, 0.9867], ["Hf", 0.1277, 0.4912, 0.8305], ["O", 0.3074, 0.7781, 0.8117], ["O", 0.7304, 0.8375, 0.9173], ["Ti", 0.4066, 0.9054, 0.9306], ["O", 0.8582, 0.9503, 0.6541], ["O", 0.5152, 0.6262, 0.5597], ["O", 0.8801, 0.8197, 0.9729], ["O", 0.634, 0.4816, 0.7299], ["Hf", 0.4867, 0.4343, 0.6971], ["O", 0.3517, 0.9263, 0.6136], ["O", 0.9928, 0.1596, 0.7402], ["O", 0.2054, 0.1911, 0.8876], ["O", 0.6752, 0.643, 0.6188], ["O", 0.7931, 0.9948, 0.8417], ["Ti", 0.513, 0.95, 0.6317], ["O", 0.4194, 0.3421, 0.7435]]}, "structure_after_r2scan": {"lattice_angstrom": [[11.782, 0.0, 0.0], [0.0, 11.782, 0.0], [0.0, 0.0, 31.807]], "sites_fractional": [["Ga", 0.0291, 0.0209, 0.4565], ["In", 0.2564, 0.2589, 0.456], ["Ga", 0.9823, 0.4773, 0.4625], ["In", 0.2489, 0.7532, 0.4812], ["Ga", 0.5225, 0.0303, 0.4552], ["In", 0.7575, 0.2483, 0.4594], ["Ga", 0.5074, 0.497, 0.4595], ["In", 0.7327, 0.7398, 0.4722], ["As", 0.1127, 0.3796, 0.4145], ["As", 0.3905, 0.1344, 0.4116], ["As", 0.1264, 0.8652, 0.4212], ["As", 0.3791, 0.6333, 0.4242], ["As", 0.6185, 0.3712, 0.4142], ["As", 0.8908, 0.1245, 0.4144], ["As", 0.6088, 0.8655, 0.4202], ["As", 0.8823, 0.6302, 0.4225], ["Ga", 0.0019, 0.2502, 0.3689], ["In", 0.2489, 0.997, 0.3715], ["Ga", 0.0001, 0.7495, 0.3731], ["In", 0.2546, 0.5078, 0.3721], ["Ga", 0.5054, 0.2551, 0.3672], ["In", 0.7475, 0.9935, 0.3728], ["Ga", 0.4941, 0.7477, 0.372], ["In", 0.7543, 0.5052, 0.372], ["As", 0.1151, 0.125, 0.3241], ["As", 0.385, 0.375, 0.3241], ["As", 0.1151, 0.625, 0.3241], ["As", 0.385, 0.875, 0.3241], ["As", 0.6151, 0.125, 0.3241], ["As", 0.885, 0.375, 0.3241], ["As", 0.6151, 0.625, 0.3241], ["As", 0.885, 0.875, 0.3241], ["Ga", 0.0, 0.0, 0.2778], ["In", 0.25, 0.25, 0.2778], ["Ga", 0.0, 0.5, 0.2778], ["In", 0.25, 0.75, 0.2778], ["Ga", 0.5, 0.0, 0.2778], ["In", 0.75, 0.25, 0.2778], ["Ga", 0.5, 0.5, 0.2778], ["In", 0.75, 0.75, 0.2778], ["As", 0.1151, 0.375, 0.2315], ["As", 0.385, 0.125, 0.2315], ["As", 0.1151, 0.875, 0.2315], ["As", 0.385, 0.625, 0.2315], ["As", 0.6151, 0.375, 0.2315], ["As", 0.885, 0.125, 0.2315], ["As", 0.6151, 0.875, 0.2315], ["As", 0.885, 0.625, 0.2315], ["Ga", 0.0, 0.25, 0.1852], ["In", 0.25, 0.0, 0.1852], ["Ga", 0.0, 0.75, 0.1852], ["In", 0.25, 0.5, 0.1852], ["Ga", 0.5, 0.25, 0.1852], ["In", 0.75, 0.0, 0.1852], ["Ga", 0.5, 0.75, 0.1852], ["In", 0.75, 0.5, 0.1852], ["As", 0.1151, 0.125, 0.1389], ["As", 0.385, 0.375, 0.1389], ["As", 0.1151, 0.625, 0.1389], ["As", 0.385, 0.875, 0.1389], ["As", 0.6151, 0.125, 0.1389], ["As", 0.885, 0.375, 0.1389], ["As", 0.6151, 0.625, 0.1389], ["As", 0.885, 0.875, 0.1389], ["Ga", 0.9948, 0.9998, 0.0911], ["In", 0.2517, 0.247, 0.0957], ["Ga", 1.0, 0.5014, 0.0945], ["In", 0.2492, 0.7483, 0.0916], ["Ga", 0.5069, 0.9984, 0.0905], ["In", 0.747, 0.2475, 0.088], ["Ga", 0.4994, 0.5032, 0.0925], ["In", 0.75, 0.752, 0.0895], ["As", 0.112, 0.3678, 0.0521], ["As", 0.3913, 0.1354, 0.0486], ["As", 0.1184, 0.8816, 0.0467], ["As", 0.3755, 0.613, 0.0438], ["As", 0.6166, 0.3922, 0.0438], ["As", 0.8682, 0.1015, 0.0391], ["As", 0.623, 0.8818, 0.0379], ["As", 0.8931, 0.6237, 0.0469], ["Ga", 0.9754, 0.2584, 0.0103], ["In", 0.2629, 0.0094, 0.0041], ["Ga", 0.9984, 0.7624, 0.0025], ["In", 0.2464, 0.4667, 0.999], ["Ga", 0.4855, 0.2754, 0.0027], ["In", 0.7668, 0.9645, 0.9717], ["Ga", 0.4766, 0.7616, 0.005], ["In", 0.7659, 0.5035, 0.9957], ["O", 0.5398, 0.9879, 0.5793], ["O", 0.5751, 0.1164, 0.8502], ["O", 0.4541, 0.6873, 0.8624], ["O", 0.0392, 0.4635, 0.8861], ["O", 0.1333, 0.7785, 0.6454], ["Ti", 0.5043, 0.2369, 0.8326], ["Ti", 0.3435, 0.1929, 0.7497], ["O", 0.9904, 0.563, 0.7987], ["O", 0.7572, 0.5324, 0.8056], ["Hf", 0.7358, 0.0324, 0.6235], ["O", 0.2636, 0.2423, 0.5233], ["O", 0.8846, 0.1813, 0.8195], ["O", 0.5051, 0.4178, 0.6291], ["Ti", 0.8497, 0.6477, 0.8296], ["O", 0.8716, 0.3566, 0.9855], ["O", 0.743, 0.2487, 0.5253], ["Ti", 0.2056, 0.2361, 0.836], ["O", 0.1059, 0.5469, 0.6892], ["Ti", 0.2994, 0.7266, 0.8649], ["O", 0.3133, 0.4434, 0.6833], ["O", 0.9164, 0.3355, 0.5833], ["O", 0.6194, 0.8369, 0.8338], ["O", 0.9988, 0.713, 0.7196], ["O", 0.0398, 0.2409, 0.9561], ["O", 0.5096, 0.4974, 0.9097], ["O", 0.8403, 0.9548, 0.7447], ["O", 0.257, 0.0368, 0.7402], ["Ti", 0.6145, 0.1326, 0.7031], ["Ti", 0.8059, 0.0742, 0.7825], ["Ti", 0.9718, 0.2712, 0.7772], ["Ti", 0.9497, 0.8408, 0.7536], ["O", 0.8708, 0.3828, 0.4842], ["Hf", 0.7311, 0.5568, 0.678], ["O", 0.2505, 0.0075, 0.5468], ["O", 0.4418, 0.9267, 0.7795], ["Ti", 0.3928, 0.9486, 0.7286], ["Hf", 0.5855, 0.6447, 0.9081], ["O", 0.6033, 0.3398, 0.8127], ["O", 0.5407, 0.9462, 0.9042], ["O", 0.9156, 0.788, 0.5652], ["O", 0.8789, 0.662, 0.6437], ["O", 0.5114, 0.6934, 0.7555], ["O", 0.4854, 0.7541, 0.6422], ["O", 0.1409, 0.1262, 0.4716], ["O", 0.081, 0.5821, 0.6067], ["Hf", 0.4806, 0.7793, 0.8057], ["O", 0.6336, 0.5683, 0.4861], ["O", 0.8563, 0.5331, 0.7194], ["O", 0.5777, 0.0477, 0.654], ["Ti", 0.9908, 0.5504, 0.74], ["O", 0.2665, 0.5371, 0.9354], ["O", 0.0342, 0.3914, 0.7386], ["O", 0.7751, 0.0116, 0.5597], ["O", 0.8671, 0.2826, 0.8975], ["O", 0.2945, 0.8488, 0.8997], ["O", 0.1264, 0.7292, 0.5249], ["O", 0.0146, 0.0107, 0.517], ["O", 0.7205, 0.0768, 0.9138], ["O", 0.731, 0.6535, 0.8737], ["Ti", 0.551, 0.7331, 0.7021], ["O", 0.5791, 0.2029, 0.9666], ["O", 0.6761, 0.8664, 0.6236], ["O", 0.3555, 0.1993, 0.8091], ["O", 0.6778, 0.1278, 0.7591], ["Ti", 0.1933, 0.4166, 0.7243], ["Ti", 0.6399, 0.3363, 0.6149], ["O", 0.1231, 0.3467, 0.6396], ["O", 0.0762, 0.328, 0.8194], ["Hf", 0.6147, 0.1298, 0.5403], ["O", 0.8418, 0.8795, 0.4865], ["Ti", 0.9443, 0.389, 0.9322], ["Ti", 0.3772, 0.3387, 0.5416], ["O", 0.0524, 0.5111, 0.5115], ["O", 0.698, 0.7182, 0.6987], ["Ti", 0.8428, 0.1423, 0.8769], ["Ti", 0.8907, 0.9258, 0.5345], ["Hf", 0.775, 0.7448, 0.6006], ["O", 0.4996, 0.2519, 0.5558], ["O", 0.0361, 0.955, 0.7108], ["O", 0.9432, 0.6821, 0.8728], ["O", 0.377, 0.821, 0.5201], ["O", 0.764, 0.1057, 0.683], ["Ti", 0.6759, 0.9333, 0.8716], ["Ti", 0.0338, 0.6711, 0.6605], ["Ti", 0.7079, 0.4139, 0.7785], ["Ti", 0.1071, 0.5702, 0.9236], ["O", 0.8352, 0.332, 0.7673], ["O", 0.5824, 0.2666, 0.6785], ["Hf", 0.2143, 0.4839, 0.6286], ["Ti", 0.1534, 0.1118, 0.5313], ["O", 0.3109, 0.4305, 0.5823], ["Ti", 0.292, 0.7886, 0.6456], ["Hf", 0.847, 0.6997, 0.9248], ["O", 0.0774, 0.4634, 0.9629], ["Hf", 0.4813, 0.5904, 0.6169], ["O", 0.1827, 0.6217, 0.8673], ["O", 0.9591, 0.065, 0.8977], ["O", 0.9724, 0.164, 0.6576], ["O", 0.2152, 0.2634, 0.7329], ["O", 0.0557, 0.9074, 0.7873], ["Ti", 0.3934, 0.9461, 0.5484], ["O", 0.4657, 0.0406, 0.5099], ["Ti", 0.0192, 0.2566, 0.6161], ["O", 0.4537, 0.0997, 0.7209], ["Ti", 0.9193, 0.0432, 0.6875], ["O", 0.3692, 0.3493, 0.9702], ["Ti", 0.8266, 0.3857, 0.5418], ["O", 0.41, 0.4081, 0.4924], ["O", 0.4573, 0.2663, 0.8877], ["O", 0.5362, 0.5757, 0.6807], ["O", 0.4961, 0.753, 0.9459], ["Ti", 0.0867, 0.1219, 0.9242], ["O", 0.1448, 0.0212, 0.9569], ["O", 0.5219, 0.8919, 0.6981], ["O", 0.0877, 0.1687, 0.5777], ["O", 0.6441, 0.1105, 0.4768], ["O", 0.8395, 0.5534, 0.5475], ["O", 0.6949, 0.6374, 0.9569], ["O", 0.6831, 0.1883, 0.6009], ["O", 0.3138, 0.8277, 0.6987], ["O", 0.2121, 0.493, 0.7718], ["Ti", 0.6569, 0.5757, 0.5435], ["Hf", 0.5336, 0.1228, 0.9169], ["Ti", 0.1061, 0.0306, 0.7583], ["O", 0.2668, 0.3907, 0.8563], ["O", 0.7, 0.7312, 0.5417], ["O", 0.7394, 0.4079, 0.6466], ["O", 0.0351, 0.6897, 0.9509], ["O", 0.1349, 0.1312, 0.8023], ["O", 0.8658, 0.5223, 0.9348], ["Hf", 0.0147, 0.6307, 0.5504], ["O", 0.3924, 0.0528, 0.9424], ["O", 0.8639, 0.7615, 0.7919], ["O", 0.3137, 0.6339, 0.629], ["Hf", 0.3708, 0.4116, 0.9103], ["O", 0.6758, 0.4205, 0.5652], ["O", 0.3632, 0.8677, 0.9891], ["Hf", 0.1293, 0.491, 0.8305], ["O", 0.3063, 0.774, 0.8137], ["O", 0.7503, 0.8501, 0.9106], ["Ti", 0.4078, 0.8968, 0.9331], ["O", 0.8809, 0.9558, 0.643], ["O", 0.5068, 0.5834, 0.5567], ["O", 0.8762, 0.8234, 0.9734], ["O", 0.6427, 0.4533, 0.7274], ["Hf", 0.4931, 0.4075, 0.6957], ["O", 0.36, 0.9046, 0.6131], ["O", 0.9655, 0.1352, 0.7469], ["O", 0.194, 0.1785, 0.8867], ["O", 0.6668, 0.6172, 0.6146], ["O", 0.7771, 0.0118, 0.8346], ["Ti", 0.5183, 0.9126, 0.632], ["O", 0.4326, 0.3164, 0.7434]]}, "definitions": "The barrier for holes is the channel's valence edge less the insulator's, and that for electrons is the insulator's conduction edge less the channel's. By our own rule, the glass's valence edge passes over one filled level for every 20 anions, which in oxides usually puts it 0.2 to 0.7 eV under the highest, and with nitrogen can put it further. Its conduction edge passes over up to as many empty levels that are spread over fewer than ten atoms.", "run_times": ["r²SCAN and HSE06 on the channel's crystal in our DFT code (8 atoms): 279 s on 16 vCPUs (AMD EPYC).", "melt, quench and vibrations of the glass with PET-MAD, 6 runs (102 atoms): 1,561 to 2,541 s each on 4 vCPUs (AMD EPYC).", "r²SCAN relaxation of the glass in our DFT code, 6 runs (102 atoms): 176 to 588 s each on 16 vCPUs (AMD EPYC).", "levels of the glass in our DFT code, once with HSE06 and twice with dielectric-dependent PBE0, 6 runs (102 atoms): 340 to 670 s each on 16 vCPUs (AMD EPYC).", "melt and quench of the insulator on the channel with PET-MAD, 10 runs (241 atoms): 1,043 to 1,632 s each on 16 vCPUs (AMD EPYC).", "r²SCAN relaxation of the stack in our DFT code, 10 runs (241 atoms): 284 to 987 s each on 16 vCPUs (AMD EPYC, Intel Xeon)."]}